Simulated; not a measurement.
{"fragment": "SiH3SiHSiH3", "formula": "Si3H7", "covered_by": "CH3*, 12 in the cell, or 7.8 a nm²", "face": "NbSi₂(10-12)", "about": "Part of a network of reactions for the thermal atomic layer deposition of NbSi2 on itself. The slab was cut from the crystal at rev-vdW-DF2's lattice (a = 4.810, c = 6.607 Å), and is 7.6 Å thick, with its lowest 52% of atoms held and Si outermost. In rev-vdW-DF2 it had the lowest surface energy, by only 1 to 3%, of 24 endings of 6 low-index faces that aren't polar, each in its smallest cell, at chemical potentials midway between those of the film's equilibria with its two neighbouring solids. In rev-vdW-DF2's tests of this slab with Cl, CO and an adatom, a finer k-mesh than the energies' moved an energy of adsorption by up to 0.006 eV (0.5%), a wider cell (where the site was the same) by 0.01 eV (1.0%), and more held layers by 0.03 eV (2.5%), where the percentages are of those energies' mean size.", "method": "Plane-wave PAW DFT in our DFT code. rev-vdW-DF2 made the structures and vibrations, from starts that learned potentials proposed, and r²SCAN+rVV10, optB88-vdW and RPBE are single points on those structures. optB88-vdW is close kin to rev-vdW-DF2, so their agreement shows little. RPBE has no dispersion, so it binds large fragments too weakly, to the slab and to each other. A star marks what is adsorbed. Energies are electronic, with no zero-point energy unless they say so. PET-MAD ran with D3 dispersion. The slab is Nb27Si60, with its lowest 45 atoms held, in a cell of 1.53 nm² by 25 Å, with a dipole correction. Its k-mesh is 2×2 shifted for structures and 3×3 shifted for energies, which are extrapolated from a Gaussian smearing of 0.2 eV. Each energy had a search for lower electronic states. rev-vdW-DF2's also tested for a magnet, and the other methods have spin only where it found one. In a bond or a structure the slab's atoms are marked (s) and the layer's (l), and z is from the slab's highest atom under the layer alone. Atoms count as bonded within 1.22 times the sum of their covalent radii plus 0.1 Å, and hollows of different stacking aren't told apart. Wavenumbers are with the slab held still, so by the reduced mass the stretch of a bond to one of its atoms is too low, by up to about half where that atom is much the lighter. The layer is held still too, so the stretch of a heavy atom's bond to one of its light atoms can be several times too low. The layer's copies are spectators, and whatever the equation names is added to them. Every structure has that same count, which stay whole on the slab but are arranged anew, and its energy is taken against the layer alone, as its own search arranged it, which needn't be the lowest way. What is added can squeeze the spectators into the rest of a small cell, which can cost more than on a wide face at this coverage. Only a metal atom that is added, bare or in a complex, may bond to spectators, and not if one of its ligands is their like. Any other bond to one counts as another species, and so as another step. Whether such a layer would form, or last at a process's temperature, isn't tested here.", "the_layer_alone_in_rev-vdW-DF2": {"copies_by_their_bonds": {"C to 1 Si": 6, "C to 1 Nb and 1 Si; H to 1 Nb": 5, "C to 1 Nb": 1}, "it_rebuilds_the_face": "It moves atoms of the slab by up to about 1.5 Å."}, "known_errors": ["Against 9 binding energies of H, O and small molecules on Ru, Rh and Ir, derived from measurements, the mean absolute error was 0.33 eV (29% of the mean size) in rev-vdW-DF2, 0.49 (43%) in r²SCAN+rVV10, 0.33 (29%) in optB88-vdW and 0.29 (25%) in RPBE. In rev-vdW-DF2, all of them were too strong. RPBE's error is mostly that of NH₃ and two alkanes, which it binds too weakly or not at all. In rev-vdW-DF2, 7 differences between them of over 0.2 eV (0.61 on average) were 25% off, and 100% had the right sign. So rev-vdW-DF2 missed our pass mark (0.2 eV and 25%, with differences under 50% off and 85% right in sign). Trends between faces are barely tested. No measured case had a halogen, a precursor or a large ligand, or was on Mo or a compound.", "That check is of clean faces. Among spectators only two values were checked, water's binding among O on Ru and CO's barrier to burning among O on Rh (with 0.44 of a layer, against the measured 0.5), and the mean absolute error was 0.18 eV (20% of the mean size) in rev-vdW-DF2, 0.33 (37%) in r²SCAN+rVV10, 0.18 (21%) in optB88-vdW and 0.27 (30%) in RPBE. These are too few for a pass.", "A lower arrangement may exist. A fragment that is no step's reactant has seldom had such a start.", "Of 161 random states and tops on covered faces, a search twice as long from another seed found one lower by over 0.1 eV for 29 (18%), by 1.12 eV at most, and only a higher one for 25. It found one for 1 of the 2 that had none.", "In 14 random cases with no spin in the narrower cells, VASP's r²SCAN+rVV10 gave the saddles' heights over their two ends within 0.008 eV of this program's on average (1.0% of their mean size), and 0.04 eV at worst."], "search": "The learned potential PET-MAD relaxed 118 starts, and then 64 changes to the lowest. Some were set aside, as it broke up (29 starts); two spectators came within bonding distance (16 starts); one of the slab's atoms left its site (2 starts); a spectator rose out of contact with the slab (1 start). Another learned potential relaxed the lowest again. DFT relaxed 3 of the proposed structures.", "reaction": "3 SiH4(g) → SiH3SiHSiH3* + 2.5 H2(g)", "its_energy_eV": {"covered": {"r²SCAN+rVV10": 0.81, "optB88-vdW": 0.8, "RPBE": 2.33, "signs": "agree"}, "clean": {"rev-vdW-DF2": -1.65, "r²SCAN+rVV10": -1.71, "optB88-vdW": -1.25, "RPBE": -0.55}}, "rise_from_the_clean_face_eV": {"r²SCAN+rVV10": 2.52, "optB88-vdW": 2.05, "RPBE": 2.88, "signs": "agree"}, "in_rev-vdW-DF2": {"bonded": "Si to 1 Nb; H to 1 Nb", "bonded_on_the_clean_face": "Si to 1 Nb and 2 Si; H to 1 Nb (×3); Si to 2 Nb and 2 Si", "bonds_to_the_slab_Å": {"Si5–Nb(s)": [2.69], "H8–Nb(s)": [2.17]}, "own_bonds_Å": {"Si1–H2": 1.5, "Si1–H3": 1.5, "Si1–H4": 1.5, "Si1–Si5": 2.39, "Si5–H6": 1.51, "Si5–Si7": 2.35, "Si7–H8": 1.57, "Si7–H9": 1.5, "Si7–H10": 1.5}, "bader_charge_e": -0.43, "bader_charges_e": {"Si1": 1.83, "Si5": 0.74, "Si7": 1.55}, "work_function_eV": {"the_layer_alone": 3.68, "with_it": 4.12}, "wavenumbers_cm-1": "82 109 126 135 147 167 174 202 334 400 416 444 512 527 574 683 794 811 876 888 918 927 932 1755 2041 2104 2109 2115 2120 2138", "to_the_nearest_spectators_Å": ["H6–H(l) 1.84", "H10–H(l) 2.17", "H3–H(l) 2.37"], "structure_Å": "Si1 0.00 0.00 3.31; H2 1.09 0.41 4.25; H3 0.04 -1.50 3.25; H4 -1.30 0.35 3.97; Si5 0.36 1.17 1.25; H6 1.61 1.78 1.84; Si7 -1.03 3.03 1.62; H8 -1.50 3.70 0.28; H9 -0.43 4.15 2.41; H10 -2.35 2.76 2.30; Nb(s) 0.39 0.81 -1.41; Nb(s) -1.15 3.77 -1.86; H(l) 2.38 3.40 1.39; H(l) -4.20 3.79 1.84; H(l) 0.18 -2.40 1.06"}, "doubts": ["Some of these results are doubtful; see the notes after them."], "notes_on_the_results": {"doubts": ["SiH3SiHSiH3*, with the layer, moves an atom of the slab by about 1.45 Å, so it doesn't simply lie on the face as that was cut.", "In rev-vdW-DF2 2 of 3 starts of SiH3SiHSiH3* didn't stay as they were. The lowest of those became SiH3SiHSiH2* + H*, 0.29 eV below the given state, which may be short-lived.", "In rev-vdW-DF2 2 of 5 starts of SiH3SiHSiH3* on the clean face didn't stay as they were. The lowest of those became SiH3SiHSiH2* + H*, 0.54 eV below the given state, which may be short-lived."]}, "run_times": ["a search for a fragment's layers with the learned potential PET-MAD (167 atoms): 6,294 s on 16 vCPUs (AMD EPYC).", "anneals by molecular dynamics, and relaxations with a learned potential, and not DFT (135 atoms): 96 s on one shared H100.", "relaxations with a learned potential, and not DFT, 2 runs (135 to 145 atoms): 1 to 2 s each on one shared H100.", "rev-vdW-DF2 relaxation of a slab in our DFT code, 8 runs (135 to 145 atoms): 147 to 410 s each on 16 vCPUs (AMD EPYC, Intel Xeon).", "rev-vdW-DF2 single point on a slab in our DFT code, with a search for lower electronic states, 3 runs (135 to 145 atoms): 59 to 506 s each on 16 vCPUs (AMD EPYC, Intel Xeon).", "a search for a fragment's poses with the learned potential PET-MAD (97 atoms): 705 s on 16 vCPUs (AMD EPYC).", "a search for a fragment's poses among spectators with the learned potential PET-MAD (145 atoms): 1,133 s on 16 vCPUs (AMD EPYC).", "r²SCAN+rVV10 single point on a slab in our DFT code, with a search for lower electronic states, 2 runs (135 to 145 atoms): 246 to 481 s each on 16 vCPUs (AMD EPYC, Intel Xeon).", "optB88-vdW single point on a slab in our DFT code, with a search for lower electronic states, 2 runs (135 to 145 atoms): 63 to 78 s each on 16 vCPUs (AMD EPYC).", "RPBE single point on a slab in our DFT code, with a search for lower electronic states, 2 runs (135 to 145 atoms): 50 to 64 s each on 16 vCPUs (AMD EPYC).", "rev-vdW-DF2 force constants of an adsorbate by finite differences in our DFT code, 2 runs (145 atoms): 388 to 474 s each on 16 vCPUs (AMD EPYC)."]}